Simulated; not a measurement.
{"formula": "BaIrSb", "space_group": "P2_13", "property": "orbital make-up of the electronic states", "method": {"name": "r²SCAN+rVV10, with Löwdin's projections of the states", "program": "our DFT code", "known_error": "In our tests on 61 crystals, our DFT code and VASP agreed within 0.05 eV on a centre and 1 point on a share nine times in ten, but another choice of orbitals often changes a share by 10 to 60% of itself, and typically moves a centre by 0.1 eV, or by 0.3 for an early metal's d and 0.7 for a metal's p."}, "notes": ["Our DFT code projects the states on free atoms' orbitals, made orthogonal by Löwdin's method, and our own script averages over energy, so counts and shares are approximate.", "A shell's centre is the mean energy of the middle 80% of its filled states, over all its element's atoms, and its marks are the means around their 10% and 90% points. Its count includes its share of the bonds, so a formally empty shell has one too.", "Energies are from the Fermi level, and states are counted down to −12 eV, or −17 for Ba 5p, Sb 5s and Sb 5p. A shell may have gaps between its marks, so its centre is a mean and needn't be a level. Weight in a distant band can pull a mark far out, and the centre too.", "Densities of states are of both spins, and are converged to about 5%, except beside narrow peaks and in dips. Those at the Fermi level are averaged over about 0.1 eV, so beside a steep edge they take in its tail.", "The rest of the states lies in shells that aren't named, such as most elements' outer s, or in no orbital, as between the atoms. Most metals' empty p shells aren't projected on, so their neighbours' counts and shares take in part of that weight.", "The empty d shell of Ba is projected on for the shares, and not for the counts.", "The d shell of Ba is wide enough to take in part of the neighbours' states, so its weight at the Fermi level can be too high.", "These states are calculated without spin–orbit coupling, which would split Ba 5p, Ir 5d and Sb 5p."], "values": {"filled_shells": {"Ba 5p": {"electrons_per_atom": 6.0, "centre_eV": -13.64, "lower_mark_eV": -13.9, "upper_mark_eV": -13.3}, "Ir 5d": {"electrons_per_atom": 8.5, "centre_eV": -2.21, "lower_mark_eV": -4.2, "upper_mark_eV": -1.0}, "Sb 5s": {"electrons_per_atom": 1.7, "centre_eV": -9.9, "lower_mark_eV": -10.5, "upper_mark_eV": -6.1}, "Sb 5p": {"electrons_per_atom": 3.8, "centre_eV": -3.37, "lower_mark_eV": -5.1, "upper_mark_eV": -0.7}}, "states_at_the_fermi_level_per_eV_per_atom": 0.23, "mean_states_per_eV_per_atom_in_ranges_from_the_fermi_level": {"−1.5 to 0 eV": 0.64, "−0.3 to 0 eV": 0.32, "0 to 0.3 eV": 0.19, "0 to 1.5 eV": 0.46}, "shares_at_the_fermi_level_percent": {"Ir 5d": 36, "Sb 5p": 30, "Ba 5d": 23, "Sb 5s": 2, "the rest": 10}, "states_at_the_fermi_level_per_eV_per_atom_of_its_element": {"Ba 5d": 0.16, "Ir 5d": 0.25, "Sb 5s": 0.011, "Sb 5p": 0.2}}, "structure": {"cell": {"a": 7.023}, "sites": [["Ba", "4a", 0.102, 0.102, 0.102], ["Ir", "4a", 0.8348, 0.8348, 0.8348], ["Sb", "4a", 0.4084, 0.4084, 0.4084]], "relaxed_in": "r²SCAN+rVV10", "starting_structure": "a calculated one from the Alexandria database"}, "ground_state": {"method": "r²SCAN+rVV10", "program": "our DFT code", "energy_above_hull_meV_per_atom": 83, "magnetic_order": "none"}, "notes_on_the_results": {"notes": ["Within 1.5 eV of the Fermi level the density of states, per eV and atom and averaged over about 0.1 eV, is highest (1.47) at the lower end of that range. Within 1.5 eV of the Fermi level it is lowest (0.16) at +0.30 eV."]}, "run_times": {"this_property": ["Our DFT code, r²SCAN+rVV10 single point with density of states, 2 runs (12 atoms, 5×5×5 k-mesh, 10×10×10 k-mesh for the density of states): 33 s each on 16 vCPUs (AMD EPYC).", "Of these, the runs added for the analysis of the shells (methods run: r²SCAN+rVV10) used 8.8 vCPU-minutes.", "Of these, the runs added for the analysis of the Fermi level (methods run: r²SCAN+rVV10) used 8.8 vCPU-minutes.", "A calculation may also rest on runs that weren't added for it."]}}